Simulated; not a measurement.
{"formula": "Ba3Nb6Si4O26", "space_group": "P-62m", "property": "surface energy and band edges", "of": {"face": "(0 0 0 1)", "terminations": ["Ba3O3, with 6 O at 1.65 Å beneath it as cut", "6 O, with 3 Nb at 0.33 Å beneath it as cut"]}, "method": {"name": "r²SCAN on a slab, with HSE06 for the band edges that are marked so", "program": "dft", "known_error": "In our tests on ten faces, ionisation energies were on average 0.4 eV off in HSE06 and 0.8 in r²SCAN, and up to 1.1 and 1.7 too low (MgO), and seven faces' affinities 0.3 and 0.4 eV off on average, and up to 0.9 and 1.2; the surface energy is untested."}, "notes": ["The band edges are the crystal's own, and leave out the face's states in the gap, which either side may hold.", "The cut breaks 21.1 Ba–O (2.88 to 2.95 Å) and 4.2 Nb–O (1.98 Å) bonds per nm², for the two new faces together.", "The slab's two sides differ, so its energy and stress are their means, and any pair of numbers is in the order of the terminations.", "The slab is bare and stoichiometric. A learned potential (PET-OMat) chose its cut and starting positions, from which r²SCAN relaxed it, with its middle held. A reconstruction may have been missed.", "The remaining notes are on the crystal's structure and ground state.", "The gap in r²SCAN is typically 20 to 30% too narrow, by our tests."], "values": {"mean_surface_energy_J_per_m2": 1.06, "ionisation_energy_eV": [3.64, 8.38], "electron_affinity_eV": [0.72, 5.46], "ionisation_energy_hse06_eV": [4.33, 9.12], "electron_affinity_hse06_eV": [0.46, 5.25], "filled_surface_states_above_valence_top_eV": 1.36, "mean_tensile_surface_stress_averaged_over_directions_N_per_m": 1.3, "outer_atoms_move_out_from_slab_middle_A": [{"Ba": -0.32, "O": -0.08}, {"O": 0.03}]}, "structure": {"cell": {"a": 9.05, "c": 7.713}, "sites": [["Ba", "3f", 0.3978, 0, 0], ["Nb", "6i", 0.7619, 0, 0.2565], ["Si", "4h", "1/3", "2/3", 0.2924], ["O", "2d", "1/3", "2/3", 0.5], ["O", "3f", 0.7746, 0, 0], ["O", "3g", 0.7156, 0, 0.5], ["O", "6i", 0.1772, 0, 0.2703], ["O", "12l", 0.1837, 0.696, 0.2138]], "relaxed_in": "r²SCAN", "starting_structure": "a measured one from the Crystallography Open Database", "slab": {"atoms": 117, "thickness_A": 23.1, "surface_cell": {"a": 9.05, "b": 9.05, "gamma": 120.0}}}, "ground_state": {"method": "r²SCAN", "program": "dft", "energy_above_hull_meV_per_atom": 0, "magnetic_order": "none"}, "run_times": {"this_property": ["The learned potential PET-OMat, first guess at the structure, which DFT may not use (39 atoms): 12 s on 4 vCPUs (AMD EPYC).", "The learned potential PET-OMat, screening and relaxations of candidate slabs, 4 runs: from 2.8 min (at most 128 atoms, 1 face) to 12 min (at most 200 atoms, 5 faces) on 16 vCPUs (AMD EPYC), summing to 28 min.", "r²SCAN relaxation in a fixed cell, 7 runs (cell with vacuum): from 28 s (78 atoms, 4 k-points, 6 steps) to 9.8 min (195 atoms, 15 k-points, 8 steps) on 16 vCPUs (Intel Xeon), summing to 22 min.", "r²SCAN single point, 13 runs: from 12 s (78 atoms, 4 k-points, cell with vacuum) to 12 min (195 atoms, 32 k-points, cell with vacuum) on 16 vCPUs (Intel Xeon), summing to 40 min.", "r²SCAN single point, 3 runs (39 atoms, 36 k-points): 21 to 82 s each on 4 vCPUs (Intel Xeon), summing to 2.4 min.", "r²SCAN single point with band energies, 2 runs (117 atoms, 9 k-points, cell with vacuum): 1.7 min (bands at 6 k-points) and 3.5 min (bands at 14 k-points) on 16 vCPUs (Intel Xeon).", "r²SCAN single point with band energies (39 atoms, 3×3×3 k-mesh, bands at 1 k-point): 34 s on 4 vCPUs (Intel Xeon).", "HSE06 single point with band energies (39 atoms, 3×3×3 k-mesh, bands at 1 k-point): 77 s on 16 vCPUs (AMD EPYC).", "HSE06 single point, 3 runs (cell with vacuum): from 97 s (78 atoms, 4 k-points) to 18 min (117 atoms, 6 k-points) on 16 vCPUs (Intel Xeon), summing to 21 min.", "Together these used 32 vCPU-hours.", "These runs were for 3 cuts of its faces together."]}}